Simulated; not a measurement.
{"formula": "Co10GaB3", "space_group": "Fm-3m", "property": "orbital make-up of the electronic states", "method": {"name": "r²SCAN, with Löwdin's projections of the states", "program": "our DFT code", "known_error": "In our tests on 61 crystals, our DFT code and VASP agreed within 0.05 eV on a centre and 1 point on a share nine times in ten, but another choice of orbitals often changes a share by 10 to 60% of itself, and typically moves a centre by 0.1 eV, or by 0.3 for an early metal's d and 0.7 for a metal's p."}, "notes": ["Our DFT code projects the states on free atoms' orbitals, made orthogonal by Löwdin's method, and our own script averages over energy, so counts and shares are approximate.", "A shell's centre is the mean energy of the middle 80% of its filled states, over all its element's atoms, and its marks are the means around their 10% and 90% points. Its count includes its share of the bonds, so a formally empty shell has one too.", "Energies are from the Fermi level, and states are counted down to −12 eV, or −17 for Ga 4s, Ga 4p and B 2p. A shell may have gaps between its marks, so its centre is a mean and needn't be a level. Weight in a distant band can pull a mark far out, and the centre too.", "Densities of states are of both spins, and are converged to about 5%, except beside narrow peaks and in dips. Those at the Fermi level are averaged over about 0.1 eV, so beside a steep edge they take in its tail.", "The rest of the states lies in shells that aren't named, such as most elements' outer s, or in no orbital, as between the atoms. Most metals' empty p shells aren't projected on, so their neighbours' counts and shares take in part of that weight.", "The remaining notes are on the crystal's structure and ground state.", "r²SCAN puts the magnetic metals Cr, Fe and Co too low in energy beside many of their compounds, so one that has been made can seem unstable, most of all where that element is among its competing phases.", "r²SCAN can give a metal moments that are too large, or that the real one lacks, and can choose the wrong order."], "values": {"filled_shells": {"Co 3d": {"electrons_per_atom": 7.8, "centre_eV": -2.6, "lower_mark_eV": -4.9, "upper_mark_eV": -0.7}, "Ga 4s": {"electrons_per_atom": 1.2, "centre_eV": -7.6, "lower_mark_eV": -9.2, "upper_mark_eV": -3.5}, "Ga 4p": {"electrons_per_atom": 2.6, "centre_eV": -4.1, "lower_mark_eV": -7.2, "upper_mark_eV": -1.2}, "B 2p": {"electrons_per_atom": 2.8, "centre_eV": -4.67, "lower_mark_eV": -6.8, "upper_mark_eV": -2.0}}, "states_at_the_fermi_level_per_eV_per_atom": 0.92, "mean_states_per_eV_per_atom_in_ranges_from_the_fermi_level": {"−1.5 to 0 eV": 1.01, "−0.3 to 0 eV": 0.76, "0 to 0.3 eV": 1.08, "0 to 1.5 eV": 0.74}, "shares_at_the_fermi_level_percent": {"Co 3d": 89, "B 2p": 4, "Ga 4p": 2, "Ga 4s": 1, "the rest": 4}, "states_at_the_fermi_level_per_eV_per_atom_of_its_element": {"Co 3d": 1.15, "Ga 4s": 0.068, "Ga 4p": 0.25, "B 2p": 0.17}}, "structure": {"cell": {"a": 10.356}, "sites": [["Co", "32f", 0.3816, 0.3816, 0.3816], ["Co", "48h", 0, 0.1676, 0.1676], ["Ga", "8c", 0.25, 0.25, 0.25], ["B", "24e", 0.2812, 0, 0]], "relaxed_in": "r²SCAN", "starting_structure": "a calculated one from the Alexandria database"}, "ground_state": {"method": "r²SCAN", "program": "our DFT code", "energy_above_hull_meV_per_atom": 64, "magnetic_order": "ferromagnetic"}, "notes_on_the_results": {"notes": ["Within 1.5 eV of the Fermi level the density of states, per eV and atom and averaged over about 0.1 eV, is highest (1.44) at −1.20 eV. Within 1.5 eV of the Fermi level it is lowest (0.32) at +1.30 eV."]}, "run_times": {"this_property": ["Our DFT code, r²SCAN single point with density of states (28 atoms, 6×6×6 k-mesh, 11×11×11 k-mesh for the density of states, spin-polarised): 92 s on 16 vCPUs (AMD EPYC)."]}}